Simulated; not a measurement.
{"formula": "NiP4O11", "space_group": "P2_1/c", "property": "magnetic ground state among collinear orders", "method": {"name": "r²SCAN+U (U = 2.4 eV on Ni)", "program": "dft", "known_error": "On oxides and halides with a U in our tests, it told rightly whether a magnet has a net moment or is an antiferromagnet in 158 of 184, missed measured ordered moments by 0.3 μB on average, and gave an order to 10 of 11 that really have none. Its competing phases and elements may have used one too. Put on one zero, their energies agreed within 0.13 meV per atom in nine of ten, but about one magnetic run in fifty ended in another state."}, "notes": ["The moments are spins alone, and a site's is that within a sphere whose radius is about 0.4 of its atom's shortest bond.", "In our tests on oxides of divalent Mn or Ni, the gap in r²SCAN with a U was mostly too narrow, by up to 1.8 eV."], "caution": "Some of these results are doubtful; see the notes after them.", "values": {"magnetic_order": "ferromagnetic", "kind_of_order_is_decided_in_this_method": false, "net_moment_μB_per_formula_unit": 2.0, "magnetisation_T": 0.11, "site_moments_μB": {"Ni": 1.75}, "list_of_orders": [{"order": "parallel spins", "energy_meV_per_magnetic_atom": 0}, {"order": "spins opposed in none of the Ni–Ni pairs at 5.07 Å, none at 5.86 Å and all at 6.20 Å", "energy_meV_per_magnetic_atom": 0.0}, {"order": "spins opposed in all of the Ni–Ni pairs at 5.07 Å, none at 5.86 Å and none at 6.20 Å", "energy_meV_per_magnetic_atom": 0.0}, {"order": "spins opposed in all of the Ni–Ni pairs at 5.07 Å, none at 5.86 Å and all at 6.20 Å", "energy_meV_per_magnetic_atom": 0.1}]}, "structure": {"cell": {"a": 9.407, "b": 8.044, "c": 13.187, "beta": 123.54}, "sites": [["Ni", "4e", 0.2473, 0.0147, 0.2806], ["P", "4e", 0.1367, 0.1131, 0.8251], ["P", "4e", 0.3153, 0.6123, 0.2552], ["P", "4e", 0.3307, 0.6256, 0.0428], ["P", "4e", 0.3307, 0.5003, 0.5729], ["O", "4e", 0.0113, 0.5799, 0.6675], ["O", "4e", 0.1504, 0.242, 0.264], ["O", "4e", 0.1702, 0.5533, 0.2693], ["O", "4e", 0.2274, 0.5412, 0.9244], ["O", "4e", 0.2465, 0.071, 0.1281], ["O", "4e", 0.2515, 0.568, 0.1209], ["O", "4e", 0.2751, 0.6793, 0.5205], ["O", "4e", 0.3075, 0.1045, 0.9643], ["O", "4e", 0.3655, 0.7135, 0.7897], ["O", "4e", 0.4675, 0.0134, 0.8374], ["O", "4e", 0.4822, 0.118, 0.3797]], "relaxed_in": "r²SCAN+U (U = 2.4 eV on Ni)", "starting_structure": "a measured one from the Crystallography Open Database"}, "ground_state": {"method": "r²SCAN+U", "program": "dft", "energy_above_hull_meV_per_atom": 0}, "notes_on_the_results": {"notes": ["By their coarse meshes of k-points, the list's energies can be several meV off.", "The lowest orders that were compared lie within 1 meV per magnetic atom of each other, so in this method the crystal would order only below about 10 K, if at all, unless other pairs of spins couple more strongly.", "The magnetic order is undecided, since the lowest states are too close to rank with confidence. One of them has opposed spins and no net moment, and the values are for another.", "This is the lowest state found from 14 collinear starts. The list's distances and energies, per Ni, are from rougher runs with fewer k-points, on the structure relaxed from parallel spins. In the rougher runs, an opposed order at +0.2 meV per Ni has a gap in r²SCAN+U that is 0.11 eV wider than parallel spins'. The list leaves out further states, from +0.1 up."]}}